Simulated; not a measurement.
{"material": "amorphous Si₇₄Al₁₈Y₈ oxide", "family": "silicate, aluminate and oxynitride glasses", "design": {"Al": 18, "Mg": 0, "Sr": 0, "La": 0, "Y": 8, "Sc": 0, "Ta": 0, "Ti": 0, "nitrogen": 0}, "nominal_atomic_percent": {"Si": 25.78, "Al": 6.27, "Y": 2.79, "O": 65.16}, "method": "A learned potential (a NEP fitted to r²SCAN) cooled 16 melts of about 399 atoms from 3956 K at 7 K/ps in LAMMPS. Anions were kept from pairing in the melts, and any percentage of N in the name is of the anions. The densities and neighbours are the potential's, at 300 K, over the 16 that stayed amorphous. The mean coordination counts the anions around a cation, which lie within 2.4 Å of Al, 2.1 Å of Si and 3 Å of Y. The neighbours are counted in the same way. The rest are means over small cells, which the potential quenched faster. r²SCAN in the DFT code relaxed the atoms without spin, in a cell whose volume the potential had set, and HSE06 was run on the result. A gap lies between a cell's highest filled and lowest empty levels at Γ, so tail and defect states count. The formation energy is from the elements' crystals and O₂ and N₂ molecules, with no correction. The quench is many orders of magnitude faster than any real melt's, and the glass has no hydrogen or pores, so a deposited film may be denser or lighter. This composition may crystallise or unmix when it is really melted.", "check_against_measurements": {"summary": "This method's density was compared with 56 measurements on bulk silicate, aluminate and oxynitride glasses, of which 23 were new after the potential's last refit. It was 4% low on average and 11% low at worst, in the only glass with Ta, and a change between two glasses was off by 3.7% (root mean square). Only one glass had Ti, and every one with nitrogen also had Mg, Sr, Sc, Y or La. The number density is the same quantity over the known mean mass, so it has the same errors. No deposited film was compared, and nor was any gap, formation energy or coordination number.", "properties": {"density": {"bar": "met", "least_change_taken_as_resolved": "8%"}, "number density": {"bar": "met", "least_change_taken_as_resolved": "8%"}}}, "density_g_per_cm3": {"mean": 2.488, "standard_error": 0.009}, "atoms_per_nm3": {"mean": 68.633, "standard_error": 0.253}, "mean_coordination": {"mean": 4.196, "standard_error": 0.005}, "formation_energy_ev_per_atom": {"mean": -2.997, "standard_error": 0.01}, "r2scan_gap_ev": {"mean": 4.883, "standard_error": 0.152}, "hse06_gap_ev": {"mean": 5.983, "standard_error": 0.151}, "each_glass_density_g_per_cm3": [2.481, 2.48, 2.502, 2.48, 2.471, 2.434, 2.538, 2.434, 2.507, 2.482, 2.494, 2.477, 2.457, 2.585, 2.502, 2.475], "neighbours": {"Al": {"O": {"number": 4.087, "distance_angstrom": 1.782}}, "Si": {"O": {"number": 4.002, "distance_angstrom": 1.627}}, "Y": {"O": {"number": 6.249, "distance_angstrom": 2.39}}}, "small_cells": {"asked": 6, "relaxed": 6, "with_hse06": 6, "whose_relaxation_ended_early": 0, "with_crystalline_order": 0}, "run_times": ["a learned potential's quench at 7 K/ps in LAMMPS, 4 melts to a run, 4 runs (399 atoms): 3,601 to 5,093 s each on 4 vCPUs (AMD EPYC).", "a learned potential's quench of 6 small cells in LAMMPS (80 atoms): 253 s on 4 vCPUs (AMD EPYC).", "r²SCAN relaxation, 6 runs (78 to 80 atoms): 27 to 56 s each on 16 vCPUs (AMD EPYC, Intel Xeon).", "r²SCAN single point, 6 runs (78 to 80 atoms): 6 to 12 s each on 16 vCPUs (AMD EPYC, Intel Xeon).", "HSE06 single point, 6 runs (78 to 80 atoms): 12 to 24 s each on 16 vCPUs (AMD EPYC, Intel Xeon)."]}